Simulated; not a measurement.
{"formula": "Cu2CdGeSe4", "space_group": "Pmn2_1", "property": "point defect", "of": {"defect": "Co on Cu's site"}, "method": {"name": "r²SCAN supercell at one k-point, searched from several starting structures in PBEsol, corrected for its size, and set against HSE06's band edges", "program": "VASP 6.6.1, with our DFT code for the band edges and the permittivity, and pydefect 0.10.1 for the correction", "known_error": "Twenty-nine levels of Ti to Cu, nearly all in tetrahedral semiconductors, were 0.2 eV from measured ones on average, but both in gaps of over 3.5 eV were 0.8 too high; formation energies were 0.5 eV off for Schottky and Frenkel pairs, nearly all in halides, and a like calculation of neutral oxygen vacancies was 0.8 eV off."}, "notes": ["Charges from +4 to −2 were calculated, in a supercell of 48 atoms whose images lie 9.6 Å apart. There, at one mean-value k-point, away from Γ, VASP relaxed 36 defect structures with PBEsol, and then, with r²SCAN, the best at each charge that the defect held. A relaxation stops, often at its first step in the second functional, once it is predicted to gain under 4 meV more in the first or 8 meV in the second, and that gain is counted. One that runs out of steps may have up to 50 meV left. The size correction (after Kumagai and Oba) uses a static permittivity of 12.0 to 12.6 by axis, from our DFT code's perturbation theory with r²SCAN. That functional gives this crystal a direct gap of only 0.21 eV, so the permittivity is a rough one, from a coarse k-mesh that avoids the points of high symmetry.", "Where Co has a partly filled d or f shell, its levels are less sure, since r²SCAN misplaces such a shell.", "Only the nearest neighbours are listed, so longer bonds may be left out.", "The remaining notes are on the crystal's structure and ground state.", "r²SCAN puts Cu's and Ag's filled d levels too high, so such a compound's gap is typically 0.6 to 1.1 eV too narrow, and can close."], "caution": "Some of these results are doubtful; see the notes after them.", "structure": {"cell": {"a": 8.102, "b": 6.891, "c": 6.62}, "sites": [["Cu", "4b", 0.2486, 0.1723, 0], ["Cd", "2a", 0, 0.3446, 0.4961], ["Ge", "2a", 0, 0.6745, 0.995], ["Se", "2a", 0, 0.3389, 0.8984], ["Se", "2a", 0, 0.7048, 0.3575], ["Se", "4b", 0.2336, 0.8463, 0.8627]], "relaxed_in": "r²SCAN", "starting_structure": "a calculated one from the Open Quantum Materials Database"}, "values": {"host_band_gap_eV": 0.94, "stable_charges": [1, 0], "transition_levels": [{"charges": "+1/0", "above_valence_band_eV": 0.75, "below_conduction_band_eV": 0.19}], "formation_energy_with_fermi_level_at_valence_band_top_eV": {"+1": 0.07, "0": 0.82}, "formation_energy_with_fermi_level_in_mid_gap_eV": 0.54, "growth_for_these_energies": {"favours_the_defect": "most", "chemical_potentials_from_elements_at_0_K_eV": {"Co": -0.56, "Cu": -0.2}, "in_equilibrium_with": ["the phases into which the crystal would decompose, in its place", "elemental Ge", "solid GeSe₂ from the Materials Project", "solid Cu₅Ge₂Se₇ (structure by analogy)", "solid Co₂Ge₃Se₃ from the Materials Project"]}, "unpaired_electrons": {"+1": 3, "0": 2}, "capture_of_a_carrier": {"charge_before": 0, "captures": "hole", "zero_phonon_line_eV": 0.75, "relaxation_energy_eV": 0.14, "mean_phonon_energy_meV": 17, "huang_rhys_factor": 8.1, "classical_barrier_to_nonradiative_capture_eV": 0.69, "emission_peak_if_radiative_eV": 0.61, "emission_width_at_300_K_eV": 0.2}}, "ground_state": {"method": "r²SCAN", "program": "our DFT code", "energy_above_hull_meV_per_atom": 6, "magnetic_order": "none"}, "notes_on_the_results": {"notes": ["Aligned by the mean electrostatic potential, HSE06's valence-band top lies 0.55 eV below r²SCAN's, and its conduction-band bottom 0.17 eV above r²SCAN's, whose gap is 0.21 eV with the supercell's settings. Unless it is said below, a deep level stays put while those edges move, so its depth changes by that edge's shift.", "At a charge of +1, with three unpaired electrons and 84% of the atoms' spin on one Co, it has 4 Se at 2.40 to 2.44 Å, where Cu had 4 Se at 2.40 to 2.43 Å. At a charge of 0, with two unpaired electrons and 92% of the atoms' spin on one Co, it has 4 Se at 2.38 to 2.41 Å, where Cu had 4 Se at 2.40 to 2.43 Å.", "These energies put the crystal 6 meV per atom above its competing phases of other formulas, which is within the functional's error, so it is taken as level with them, which narrows the chemical potentials' range or fixes them.", "At a charge of 0 the defect can capture a hole from the valence-band top, which frees 0.75 eV. The atoms then move, by 2.7 amu^½ Å in mass-weighted distance, and give 0.14 eV to phonons, so the emission peaks at 0.61 eV. Of that relaxation, 0.04 eV is the correction for the cell's size, mostly for the ions' polarisation beyond it. The motion and its forces are only those within the cell. By the forces that set off that motion, the phonons' mean energy is 17 meV, and so the Huang–Rhys factor is 8.1. That makes the band 0.11 eV wide at half its height in the cold, and 0.20 eV at 300 K. The two states' parabolas cross 0.69 eV up, which is the classical barrier to capture without light. Any error in HSE06's gap passes into these energies. Stiff modes rule the phonons' mean energy, so the Huang–Rhys factor is a lower bound. This isn't the light of a transition within Co's own d or f shells, which wasn't calculated. In our tests in GaN, this method's emission peaks were 0.15 to 0.9 eV too low.", "These numbers aren't settled, and are only for information. With the Fermi level at the valence-band top, the formation energy came out at 2.34 eV at a charge of +2.", "With the Fermi level at the valence-band top, the formation energy is 3.89 eV at a charge of +4 and 4.57 eV at −2. By these runs those charges are never stable, and in a larger cell the defect may not keep them.", "Another form of this crystal is 3 meV per atom lower, so this one may be unstable to a distortion that this supercell can't hold."]}, "run_times": {"this_property": ["Our DFT code, r²SCAN single point (16 atoms, 36 k-points): 26 s on 4 vCPUs (AMD EPYC).", "Our DFT code, HSE06 single point, 2 runs (16 atoms, 54 k-points): 4.3 to 4.7 min each on 16 vCPUs (AMD EPYC).", "Our DFT code, HSE06 single point with band energies (16 atoms, 54 k-points, bands at 4 k-points): 7.3 min on 16 vCPUs (AMD EPYC).", "Our DFT code, r²SCAN single point with band energies (16 atoms, 54 k-points, bands at 4 k-points): 33 s on 4 vCPUs (AMD EPYC).", "Our DFT code, r²SCAN DFPT permittivity and Born charges with their ground state (16 atoms, 36 k-points): 11 min on 16 vCPUs (AMD EPYC).", "Our DFT code, r²SCAN DFPT Γ-point phonons with their ground state (16 atoms, 36 k-points): 98 min on 16 vCPUs (AMD EPYC).", "pydefect, finite-size charge corrections, 39 runs: 2 to 3 s each on 4 vCPUs (AMD EPYC), summing to 90 s.", "Its runs, timed or not, include those on the perfect crystal, and any on an element, but not those behind its hull of competing phases."]}}